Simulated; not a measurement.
{"formula": "C8H5FO4", "space_group": "P2_1/m", "property": "effective masses", "method": {"name": "r²SCAN+rVV10 without spin–orbit coupling or phonons, as the bare bands' conductivity masses, averaged over each edge's carriers at 300 K", "program": "The DFT code and BoltzTraP2 26.3.1"}, "notes": ["A carrier's mass is the harmonic mean over directions.", "The distance to the next band is the least at one k-point, among the states within 0.1 eV of the edge.", "Values are capped at 50 mₑ. A heavier mass is only rough, and the interpolation's noise can make it far too light.", "Coordinates of k are in the reciprocal axes of the conventional cell.", "The remaining notes are on the crystal's structure and ground state.", "In a crystal of molecules, the gap in r²SCAN+rVV10 was typically 35 to 45% narrower than by G₀W₀ in our tests."], "caution": "Some of these results are doubtful; see the notes after them.", "structure": {"cell": {"a": 3.581, "b": 16.053, "c": 6.178, "beta": 93.38}, "sites": [["C", "2e", 0.0542, 0.25, 0.0582], ["C", "2e", 0.3472, 0.25, 0.657], ["C", "4f", 0.1253, 0.1742, 0.9624], ["C", "4f", 0.2729, 0.175, 0.7581], ["C", "4f", 0.3609, 0.0971, 0.644], ["H", "2e", 0.4663, 0.25, 0.5008], ["H", "4f", 0.0674, 0.1165, 0.0449], ["H", "4f", 0.358, 0.5212, 0.6564], ["O", "4f", 0.2709, 0.0283, 0.7427], ["O", "4f", 0.4887, 0.5988, 0.5305], ["F", "2e", 0.9049, 0.25, 0.2521]], "relaxed_in": "r²SCAN+rVV10", "starting_structure": "a measured one from the Crystallography Open Database"}, "values": {"electron_mass_mₑ": 3.0, "electron_masses_by_direction_mₑ": {"at 7° from the normal to the bc plane": 2.5, "along b": 3.1, "at 7° from c": 3.4}, "electron_density_of_states_mass_mₑ": 2.8, "effective_density_of_conduction_states_at_300_K_per_cm3": 1.2e+20, "conduction_bottom_at": "zone-boundary point k = (0, 0, 0.5)", "distance_to_the_next_conduction_band_eV": 0.0, "hole_mass_mₑ": 3.5, "hole_masses_by_direction_mₑ": {"at 7° from the normal to the ab plane": 1.3, "at 7° from a": 9.7, "along b": "over 50"}, "hole_density_of_states_mass_mₑ": 8.5, "effective_density_of_valence_states_at_300_K_per_cm3": 6.2e+20, "valence_top_at": "zone-boundary point k = (0.5, 0, 0)", "distance_to_the_next_valence_band_eV": 0.0}, "ground_state": {"method": "r²SCAN+rVV10", "program": "dft", "energy_above_hull_meV_per_atom": 186, "magnetic_order": "none"}, "notes_on_the_results": {"notes": ["Holes, whose edge lies at the zone-boundary point k = (0.5, 0, 0): 1.34 mₑ at 7° from the normal to the ab plane, 9.74 at 7° from a and 550 along b, with a harmonic mean of 3.53. Their density-of-states mass, with all bands and valleys, is 8.46 mₑ. At the edge's own wavevector, the next band lies 0.01 eV lower. Among the states within 0.1 eV of the edge, that vertical distance falls to zero.", "The remaining notes are on the crystal's structure and ground state.", "Its volume ends 8% smaller than in the measured structure from which it began. The calculation leaves out thermal and zero-point expansion."], "on_the_method": {"known_error": "We have no test on crystals of molecules or on bands as narrow as its holes', whose masses depend strongly on the functional, and whose real carriers often hop as small polarons."}}, "run_times": {"this_property": ["r²SCAN+rVV10 single point with band energies, 6 runs (36 atoms, 30 k-points): from 5 s (bands at 1 k-point) to 28 s (bands at 320 k-points) on 16 vCPUs (AMD EPYC), summing to 1.7 min.", "BoltzTraP2, band interpolation and Boltzmann transport (36 atoms, 6 bands, 567 irreducible k-points): 7 s on 4 vCPUs (AMD EPYC).", "Together these used 28 vCPU-minutes."]}}